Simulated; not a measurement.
{"formula": "MoTe2", "space_group": "R3m", "property": "a calculation that gave no result", "of": {"calculation": "a core-hole calculation", "settings": {"element": "Mo", "functional": "hse06"}}, "method": {"name": "a core-hole calculation in HSE06, for the crystal as relaxed in r²SCAN+rVV10", "program": "dft"}, "notes": ["The remaining notes are on the crystal's structure and ground state.", "Without spin–orbit coupling, a narrow gap in r²SCAN+rVV10 of a compound of Sb, Te, Hg or Tl can be too wide as well as too narrow."], "structure": {"cell": {"a": 3.546, "c": 21.336}, "sites": [["Mo", "3a", 0, 0, 0], ["Te", "3a", 0, 0, 0.2494], ["Te", "3a", 0, 0, 0.4174]], "relaxed_in": "r²SCAN+rVV10", "starting_structure": "a calculated one from the Alexandria database"}, "ground_state": {"method": "r²SCAN+rVV10", "program": "dft", "energy_above_hull_meV_per_atom": 0, "magnetic_order": "none"}, "notes_on_the_results": {"notes": ["The DFT code gave no binding energy, since with the hole the supercell's moments or occupations changed by more than it allows for a hole."]}, "run_times": {"this_calculation": ["HSE06 single point (3 atoms, 96 k-points): 10 s on 16 vCPUs (AMD EPYC).", "r²SCAN DFPT permittivity and Born charges with their ground state (3 atoms, 400 k-points, further k-points of its own for the field's response): 31 s on 4 vCPUs (AMD EPYC).", "pydefect, image-charge correction: 1 s on 4 vCPUs (Intel Xeon).", "HSE06 ΔSCF core-level binding energy from a ground state and a spin-polarised core-hole run, with its final state rejected (36 atoms, 8 k-points): 45 min on 32 vCPUs (AMD EPYC).", "Together these used 24 vCPU-hours."]}}